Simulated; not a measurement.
{"formula": "Ag2CdSnTe4", "space_group": "I-42m", "property": "electronic permittivity and Born charges", "method": {"name": "HSE06 perturbation theory, with the ions held, on the structure from r²SCAN+rVV10", "program": "dft", "known_error": "In our tests of HSE06 on 19 crystals without moments, the electronic permittivity was typically 2% from the measured one, and at worst 35% too low."}, "notes": ["The structure's stability wasn't tested in HSE06.", "The remaining notes are on the crystal's structure and ground state.", "r²SCAN+rVV10 puts Cu's and Ag's filled d levels too high, so such a compound's gap is typically 0.6 to 1.1 eV too narrow, and can close.", "With spin–orbit coupling a gap in r²SCAN+rVV10 is usually too narrow, so it needn't be nearer the real one than the gap without."], "caution": "Some of these results are doubtful; see the notes after them.", "structure": {"cell": {"a": 6.414, "c": 12.947}, "sites": [["Ag", "4d", 0, 0.5, 0.25], ["Cd", "2a", 0, 0, 0], ["Sn", "2b", 0, 0, 0.5], ["Te", "8i", 0.2458, 0.2458, 0.3713]], "relaxed_in": "r²SCAN+rVV10", "starting_structure": "a calculated one, made by putting other elements into a structure from the Materials Project or the Crystallography Open Database and relaxing it with the learned potential PET-OMat"}, "values": {"electronic_permittivity": null, "refractive_index": null, "principal_refractive_indices": null, "birefringence": null, "reflectance_below_the_gap": null, "electronic_polarisability_Å3_per_formula_unit": null, "electronic_permittivity_tensor": null, "born_charges_e": null}, "ground_state": {"method": "r²SCAN+rVV10", "program": "dft", "energy_above_hull_meV_per_atom": 26, "magnetic_order": "none"}, "notes_on_the_results": {"notes": ["The numbers that follow are only as calculated, and are too unsure to count as results. The response to a field didn't converge with the k-points of our usual mesh, and no finer one was run.", "Electronic permittivity ε∞, with the ions held: 8.22 in the plane of a and b and 8.64 along c, with a mean of 8.36. Well below the gap and above the vibrations, the mean gives a refractive index of 2.891, and the birefringence is 0.072, with the higher index for a field along c.", "Born charges in e, as means over directions: Ag +1.16, Cd +2.39 (principal values +1.86, +2.66 and +2.66), Sn +2.65, Te −1.84 (principal values −2.57, −1.71 and −1.25).", "Where the gap without exact exchange is narrow or closed, as it is here, HSE06's electronic permittivity can be far off.", "Spin–orbit coupling closes the gap in r²SCAN+rVV10, so these values, which leave it out, may be far off."]}, "run_times": {"this_property": ["HSE06 single point (8 atoms, 32 k-points): 22 s on 16 vCPUs (AMD EPYC).", "HSE06 DFPT permittivity and Born charges with their ground state (8 atoms, 32 k-points): 12 min on 32 vCPUs (AMD EPYC).", "Together these used 6.3 vCPU-hours."]}}